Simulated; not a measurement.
{"property": "capture of carriers at a defect's level", "host": "α-Al₂O₃", "formula": "Al2O3", "space_group": "R-3c", "defect": "As on a site of Al", "symbol": "As_Al", "level": "(-2/-3)", "series": ["Capture at the levels of As_Al in α-Al₂O₃", "Capture at the (-2/-3) level of As_Al in α-Al₂O₃, alone and with a neighbouring defect", "Capture at the (-2/-3) level of defects on a site of Al in α-Al₂O₃", "Capture at the (-2/-3) level of As on a cation's site, in several hosts"], "method": "Every value is calculated by DFT, and not measured, in our plane-wave PAW DFT code. Each is under its method's name: the screened hybrid HSE06; DD-r²SCAN, which is r²SCAN with a share of 1/ε∞ = 0.322 of unscreened exact exchange; the middle-range hybrid HISS; or plain r²SCAN, whose gap is too narrow. The cell has 190 sites, on r²SCAN's lattice, with one mean-value k-point and smooth cutoffs centred on 510 eV (HSE06 and HISS) and 540 eV (DD-r²SCAN and r²SCAN). Each charge's start came from a search of many sites, shapes and spins in r²SCAN and HSE06. HSE06 relaxed those starts. To find two states that a downhill path joins, one charge's structure is then given the other charge and relaxed. Each method relaxed both states at those spins, and followed each along the line through the minima, with closed shells kept unpolarised. Lower electronic states were searched for at both minima's structures, and not at the other points. The points take a looser SCF tolerance than the default, which moved a test's energy by under 0.2 meV. Where the carrier leaves its orbital on the defect, the difference of the two curves is extended as a straight line. Levels have Kumagai and Oba's correction (Phys. Rev. B 89, 195205), and count from that method's own band edges. The ions beyond the cell are added, as a second vibration that a point charge displaces, to the relaxation energies, Huang–Rhys factors, light, barriers and cross-sections. Cross-sections follow Alkauskas, Yan and Van de Walle (Phys. Rev. B 90, 075202), on each method's anharmonic curves. All take HSE06's electron–phonon coupling with the bands within 26 meV of the edge, uncorrected for the cell's charge, and a point charge's Sommerfeld factor at HSE06's harmonic mean mass. That analysis is by our own code. There is no spin–orbit coupling, dispersion term, vibrational entropy or narrowing of the gap by vibrations.", "lab_check": {"result": "This kind missed most of the marks that were set before it was compared with measurements. Only its levels passed. The figures are HSE06's, mostly for Si, Ge and GaN, and no gate oxide or silicon nitride was checked.", "levels": "Passed in HSE06 and DD-r²SCAN, and missed in the other two. 55 of 57 were found, and missed by 0.13 eV on average (10% of the gap), and by up to 0.67. DD-r²SCAN's missed by 0.13, HISS's by 0.18 and r²SCAN's by 0.28. Differences within a host missed by 0.14 eV, which is 90% of their mean size, though those over 0.2 eV had the right sign in 93% of pairs. The only three in oxides (Ga₂O₃ and ZnO) were all about 0.4 eV too shallow (34 to 71% of their depth). HSE06's gaps of GaN and AlN are 8% too narrow, and the other hybrids' 5 to 16% too wide. Oxides' gaps may be further off.", "relaxation_energies": "Missed. 20 were too large by 0.17 eV on average (53% of the measured mean), as an offset and not a factor, and the other hybrids' were larger still. In GaN about 0.07 eV of that comes from how the measured ones are defined. Changes within a host were good to 28%, and those over 0.1 eV had the right sign in 96% of pairs. Ten phonon energies were 37% too low, largely as they leave out the ions beyond the cell.", "light": "Missed. All 16 energies were too low, by 0.45 eV on average (17%; DD-r²SCAN's missed by 12% and HISS's by 11%) and by up to 1.3 in ZnO, though changes over 0.2 eV within a host all had the right sign. Ten widths in GaN were within 11% on average, but their order was unreliable.", "cross_sections": "Missed badly. 30 of 44 got a value. The 16 that release under three times their relaxation energy were off by a median factor of 10, and by up to 10⁵. The other 14 were off by a median factor of about 6,000, and by up to 10¹⁰ or more, nearly all too low, as were all 7 at attractive centres.", "barriers": "Missed. The cross-sections' own had a value for only 11, which missed by 0.02 eV on average, or as much as their size. Of the 16 classical barriers on the curves, 8 were under 0.1 eV, and the rest were 0.12 to 2.3 eV. So a high barrier or a small cross-section here doesn't show that the real capture is slow."}, "known_error": "A random sample, of 69 levels of 25 defects, was repeated in HSE06 in a cell about twice as large, at one k-point. In gaps over 2 eV the levels moved by 0.3% of the gap on average, the relaxation energies by 1.5% of their mean and the barriers by 5% of theirs. In narrower gaps those were 1.3%, 7% and 27%, the last mostly in a few cases. Cross-sections typically moved under twofold, but at worst by over 10⁵ (in Ge). By the later, fuller set of those repeats, about one in nine distances between the minima, and one in seven Huang–Rhys factors, moved by 10% or more. Searching 26 crossings in all coordinates changed their barriers by about 20% of their mean, and lowered 5 by over 0.1 eV. In a small cell, VASP's HSE06 repeated 172 sums of the two relaxation energies to 0.3% of their mean in the wider gaps, and to 0.5% in the narrower. In one more it ended in another electronic state, and was 55% higher. A barrier that rests on an extended curve is rough. Searching 47 defects again, with three times the random moves, found a state that was over 0.1 eV lower at 5 of their 154 stable charges (3%), all in oxides.", "definitions": "Q is the mass-weighted distance along the straight line from the higher charge's minimum (x = 0) to the lower's (x = 1). A charge's relaxation energy is its energy at the other's structure above its own minimum. Its phonon energy is from the cell's curvature along Q about that minimum, and its Huang–Rhys factor counts the phonons in its relaxation. A barrier on the curves is the least classical energy at which the two states meet, with the carrier at its band's edge. Tunnelling or a crossing off the line can make a real activation energy far lower, and a repulsive centre's field adds to it. Marcus's is (released − λ)²/4λ, for the mean relaxation energy λ, where the two are within twofold. A capture is inverted if it releases more than the final charge's relaxation energy. Light's energies are vertical ones, between the level and that band's edge. They're given where they lie in the gap and both charges keep the carrier on the defect, and don't show that it glows. A width is at half height, for a Gaussian. It takes one vibration along the line for all those in the cell, and so is narrower than they would give wherever soft and stiff ones both take part. A cross-section is for direct capture by many phonons alone, into one final structure, and is the coefficient over √(3kT/m), with the density-of-states mass. It leaves out capture through excited or hydrogen-like states, other vibrations, Auger capture and light, so a real one can be far larger. The carrier is taken to be in its band, though many oxides trap holes by themselves. A host's atom between the sites, with an empty site beside it, has sometimes just swung aside by about 1 Å, with its bonds whole. A small v is a vacancy.", "notes_with_values_in_HSE06_unless_they_name_another_method": ["Some of these results are doubtful; see the notes after them."], "band_gap_eV": {"HSE06": 8.11, "DD-r²SCAN": 10.15, "HISS": 9.45, "r²SCAN": 7.15}, "level_above_valence_band_eV": {"HSE06": 7.7, "DD-r²SCAN": 8.66, "HISS": 8.34, "r²SCAN": 6.9}, "distance_between_the_minima_u½Å": {"HSE06": 3.14, "DD-r²SCAN": 3.36, "HISS": 3.32, "r²SCAN": 3.11}, "longest_move_of_an_atom_Å": {"HSE06": 0.27, "DD-r²SCAN": 0.29, "HISS": 0.28, "r²SCAN": 0.27}, "part_of_each_relaxation_energy_from_ions_beyond_the_cell_eV": 0.39, "states": [{"charge": -2, "net_spin_μB": 0, "structure_in_HSE06": "One As lies 0.83 Å from a 6-fold site of Al, with 3 O at 2.00 Å.", "relaxation_energy_eV": {"HSE06": 2.03, "DD-r²SCAN": 2.16, "HISS": 2.15, "r²SCAN": 2.02}, "phonon_energy_meV": {"HSE06": 40, "DD-r²SCAN": 39, "HISS": 39, "r²SCAN": 40}, "Huang_Rhys_factor": {"HSE06": 45.0, "DD-r²SCAN": 49.0, "HISS": 48.0, "r²SCAN": 44.0}}, {"charge": -3, "net_spin_μB": 1, "structure_in_HSE06": "One As lies 0.83 Å from a 6-fold site of Al, with 3 O at 1.99 to 2.35 Å and 1 Al at 2.47 Å.", "relaxation_is_a_rough_one_from_an_extended_curve_in": "HSE06 and r²SCAN", "relaxation_energy_eV": {"HSE06": 2.05, "DD-r²SCAN": 2.27, "HISS": 2.26, "r²SCAN": 1.93}, "phonon_energy_meV": {"HSE06": 38, "DD-r²SCAN": 37, "HISS": 38, "r²SCAN": 38}, "Huang_Rhys_factor": {"HSE06": 47.0, "DD-r²SCAN": 54.0, "HISS": 53.0, "r²SCAN": 43.0}}], "electron_capture": {"reaction": "As_Al(-2) + e⁻ → As_Al(-3)", "centre": "repulsive", "energy_released_eV": {"HSE06": 0.42, "DD-r²SCAN": 1.49, "HISS": 1.11, "r²SCAN": 0.25}, "barrier_rests_on_an_extended_curve_in": "DD-r²SCAN", "barrier_on_the_curves_eV": {"DD-r²SCAN": 0.07}, "Marcus's_barrier_eV": {"HSE06": 0.32, "DD-r²SCAN": 0.06, "HISS": 0.14, "r²SCAN": 0.38}, "absorbed_light_that_frees_the_carrier_eV": {"HSE06": 2.45, "DD-r²SCAN": 3.65, "HISS": 3.26, "r²SCAN": 2.27}, "direct_multiphonon_cross_section_at_300_K_cm²": {"HSE06": "under 1e-24", "DD-r²SCAN": 1.2e-20, "HISS": 6.6e-22, "r²SCAN": "under 1e-24"}, "in_HSE06": {"coupling_eV_per_u½Å": 0.008, "coupling_taken_at": "As_Al(-3)", "Sommerfeld_factor_at_300_K": 0.00023}}, "hole_capture": {"reaction": "As_Al(-3) + h⁺ → As_Al(-2)", "centre": "attractive", "energy_released_eV": {"HSE06": 7.7, "DD-r²SCAN": 8.66, "HISS": 8.34, "r²SCAN": 6.9}, "barrier_on_the_curves_eV": {"HSE06": "over 2.5", "DD-r²SCAN": "over 2.5", "HISS": "over 2.5", "r²SCAN": "over 2.5"}, "Marcus's_barrier_eV": {"HSE06": "over 2.5", "DD-r²SCAN": "over 2.5", "HISS": "over 2.5", "r²SCAN": "over 2.5"}, "emitted_light_eV": {"HSE06": 5.67, "DD-r²SCAN": 6.49, "HISS": 6.19, "r²SCAN": 4.88}, "its_width_at_0_K_eV": {"HSE06": 0.73, "DD-r²SCAN": 0.74, "HISS": 0.74, "r²SCAN": 0.73}, "doubts_on_the_cross_section": "In HSE06 the capture releases over three times its relaxation energy, where one vibration gives far too little, and other routes usually take over. An attractive centre often captures much faster through its hydrogen-like states.", "direct_multiphonon_cross_section_at_300_K_cm²": {"HSE06": "under 1e-24", "DD-r²SCAN": "under 1e-24", "HISS": "under 1e-24", "r²SCAN": "under 1e-24"}, "in_HSE06": {"coupling_eV_per_u½Å": 0.0057, "coupling_taken_at": "As_Al(-3)", "Sommerfeld_factor_at_300_K": 46.0}}, "agreement_between_methods": {"the_level_lies": {"in the gap's upper half": "HSE06, DD-r²SCAN, HISS and r²SCAN"}, "the_lower_barrier_on_the_curves_is": {"the electron's": "HSE06, DD-r²SCAN, HISS and r²SCAN"}, "the_electron's_capture_is": {"not inverted": "HSE06, DD-r²SCAN, HISS and r²SCAN"}, "the_hole's_capture_is": {"inverted": "HSE06, DD-r²SCAN, HISS and r²SCAN"}, "range_of_λ_among_the_hybrids_as_percent_of_its_mean": 8}, "atoms_in_HSE06": {"orbital_that_takes_the_carrier": "By Löwdin's projections at x = 0.5 and one k-point, which can make like atoms differ, it has 58% on As1 (mostly p), 11% on O3 (mostly p) and 5% on O2 (mostly p), and 1% on the half of the atoms that is furthest from the defect.", "bonds_and_near_distances_that_change_most_Å_from_-2_to_-3": ["O3–As1 1.998 → 2.347", "Al1–O5 2.231 → 2.474", "O6–Al1 2.231 → 2.453", "Al1–O7 2.231 → 2.429", "Al2–O4 2.119 → 2.192", "O2–Al2 1.907 → 1.836"], "columns": "atom | place at x = 0, in Å from the defect's middle | move to x = 1, in Å | moments at x = 0 and 1, in μB | Bader charges likewise", "nearest_atoms": ["As1 | 0.00 0.00 0.00 | 0.16 0.22 -0.04 | 0.00 0.48 | 0.61 -0.01", "O1 | -0.90 1.78 0.06 | -0.11 0.07 -0.01 | 0.00 0.05 | -1.62 -1.65", "O2 | 1.99 -0.12 0.06 | 0.10 -0.12 -0.02 | 0.00 0.07 | -1.62 -1.66", "O3 | -1.10 -1.67 0.06 | -0.05 -0.06 -0.01 | 0.00 0.09 | -1.62 -1.69", "Al1 | 0.00 0.00 2.65 | 0.02 0.03 -0.23 | 0.00 0.01 | 2.55 2.52", "Al2 | 2.32 -1.34 -1.36 | -0.01 -0.04 -0.02 | 0.00 0.01 | 2.59 2.59", "O4 | 3.93 -1.44 0.02 | 0.07 -0.05 0.01 | 0.00 0.01 | -1.72 -1.72", "O5 | -0.75 -1.27 4.32 | -0.01 -0.03 0.04 | 0.00 0.00 | -1.72 -1.72", "O6 | -0.73 1.28 4.32 | -0.02 0.02 0.05 | 0.00 0.00 | -1.72 -1.72", "O7 | 1.47 -0.01 4.32 | 0.02 0.00 0.03 | 0.00 0.00 | -1.72 -1.72"]}, "curves_in_HSE06": {"columns": "x | Q in u½Å | the cell's energy in eV above its own minimum, of As_Al(-2) | of As_Al(-3). Brackets mark a point that the curve leaves out, as one charge's electrons are changing their state there or before it, and a dash one that wasn't obtained.", "points": ["-1.06 | -3.33 | 2.645 | (4.129)", "-0.81 | -2.54 | 1.431 | (2.930)", "-0.55 | -1.73 | 0.623 | (2.135)", "-0.28 | -0.89 | 0.155 | (1.675)", "0.00 | 0.00 | 0.000 | (1.455)", "0.25 | 0.78 | 0.112 | 0.950", "0.50 | 1.57 | 0.432 | 0.428", "0.75 | 2.35 | 0.944 | 0.107", "1.00 | 3.14 | 1.636 | 0.000", "1.29 | 4.03 | 2.634 | 0.140", "1.59 | 4.99 | 3.939 | 0.600", "1.90 | 5.97 | 5.517 | 1.401", "2.23 | 6.99 | 7.423 | 2.604"]}, "host_crystal": {"primitive_cell_Å": ["-4.7596 0.0000 0.0000", "2.3798 -4.1219 0.0000", "-2.3798 1.3740 4.3321"], "supercell_matrix": [[-2, -3, -1], [0, 2, -1], [3, 0, -1]], "nearest_image_Å": 12.7, "means_over_directions_in_r²SCAN": {"optical_permittivity": 3.1, "static_permittivity": 10.1, "mean_longitudinal_optical_phonon_meV": 108}, "masses_of_one_band_and_valley_in_HSE06": {"electron": {"density_of_states": 0.38, "harmonic_mean": 0.38}, "hole": {"density_of_states": 2.1, "harmonic_mean": 0.9}}}, "notes_on_the_results": {"notes_with_values_in_HSE06_unless_they_name_another_method": ["As_Al(-3) is never the lowest charge (a negative U), by at least 0.19 eV: -2 and -4 are equal at 7.50 eV from the valence band's edge.", "In DD-r²SCAN and HISS the carrier changes its orbital on the defect between the minima. The curves keep to one orbital, so barriers beyond that change are less sure."]}, "run_times": ["HSE06 relaxation and search for lower electronic states in our DFT code, 3 runs (190 atoms): 17 to 21 s each on one H100.", "HSE06 in our DFT code: both charges' relaxations, the points of both curves, and the searches for lower electronic states (190 atoms): 155 s on one H100.", "HSE06 relaxation of the perfect supercell, and band edges in the primitive cell, in our DFT code (190 atoms): 22 s on one H200.", "HSE06 electron–phonon couplings with the band edges in our DFT code (190 atoms): 77 s on one H100.", "DD-r²SCAN in our DFT code: both charges' relaxations, the points of both curves, and the searches for lower electronic states (190 atoms): 276 s on one H100.", "DD-r²SCAN relaxation of the perfect supercell, and band edges in the primitive cell, in our DFT code (190 atoms): 14 s on one H200.", "HISS in our DFT code: both charges' relaxations, the points of both curves, and the searches for lower electronic states (190 atoms): 297 s on one H100.", "HISS relaxation of the perfect supercell, and band edges in the primitive cell, in our DFT code (190 atoms): 28 s on one H200.", "r²SCAN in our DFT code: both charges' relaxations, the points of both curves, and the searches for lower electronic states (190 atoms): 1,823 s on 32 vCPUs (Intel Xeon).", "r²SCAN relaxation of the perfect supercell, and band edges in the primitive cell, in our DFT code (190 atoms): 12 s on 32 vCPUs (AMD EPYC)."]}